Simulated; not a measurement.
{"what": "The least recoil energy that knocks MoN off a surface, as in sputtering and in the ion step of plasma atomic layer etching", "surface": "bare Mo(110), then modified (added N: 4 in the cell, or 4.8 per nm²)", "kick": "It's given to the group MoN, led by its Mo, with ligands that it shared with its neighbours, along the outward normal. All its atoms get the same velocity, whereas a real collision usually hits one. Of a recoil of the Mo alone, only 87% would be the motion of the group as a whole, so its threshold could be quite different.", "series": "Other records change the material, its ending, the modifier, its coverage, the kicked atoms or the angle.", "method": "Born–Oppenheimer molecular dynamics in plane-wave PAW DFT, with r²SCAN in VASP, a cutoff of 400 eV and no dipole correction. It has a shifted 2×2 mesh, Gaussian smearing of 0.2 eV, whose free energy it follows, and the PAW files Mo and N.", "search": "The kicked atoms are given one common velocity, and the rest start still, at 0 K. Velocity Verlet moves them on VASP's forces, with no thermostat and a time step that keeps each move under about 0.1 Å. As bonds stretch, the electrons are solved again from spin-polarised starts, and a lower state is taken. A trial near the threshold then goes back to about where that state became the lower. The energy that it still gains is added to the outward motion of the kicked atoms and their ligands. A trial ends once the leading atom has turned back, or has come clear, with whatever it carries, by 2.5 Å more than the covalent radii's sum and at least 4 Å, or by 0.8 Å less once it's over the whole slab and pulled by under 0.2 eV/Å. One that does neither in 1.6 ps or 700 steps, or that nears the slab's next image, counts as not leaving. One that is clear counts as leaving if it has energy to spare. That is its kinetic energy along the normal, less the binding that remains and the numerical drift of the total energy, of which a hot molecule, or one with atoms that weren't kicked, is charged only its rise's share. The binding comes from the slab and the fragment calculated apart, each neutral and as it stands. Kicks are tried until one that takes it off and one that doesn't lie within 6%. That assumes that a stronger kick never does less, which can fail where the atom runs into others or can take them with it. Where that seemed likely, a weaker kick was tried too.", "limits": "This is one site and one direction, and counts only the first flight. What leaves is taken to be neutral, and the electrons stay in their lowest state that was found. Their total spin is free to change, which a real flight may be too quick for, and would then cost more. There are no vibrations, which would spread the threshold, and no spin–orbit coupling, which would lower it for a heavy open-shell atom. It isn't the ion energy at which sputtering begins, since an ion passes on only part of its energy, and that has to be turned outwards.", "check_against_measurements": "Three thresholds in r²SCAN were checked against electron-beam damage. A threshold's largest part is the energy to free an atom, which was checked by 24 elements' cohesive energies, without zero-point or spin–orbit terms. In r²SCAN those are a mean of 0.36 eV (6%) off, and the differences between elements 0.51 eV (25%), of which 94% have the right sign. The three thresholds meet the marks that were set beforehand, but those differences miss theirs, of 20%, so a comparison between elemental solids is rough. Mo's own cohesive energy is 5.70 eV, 16.5% under the measured one (Kittel, 2005). Its bonds to other elements weren't checked.", "slab": "Mo₆₀N₄, over 84 Å². The slab was cut from the bulk crystal, with 5 atomic layers. The lowest 2 are held at the bulk's places. The modified layer is the lowest, in r²SCAN+rVV10 in our DFT code, of those that learned potentials proposed after 6,957 trial structures. A plasma leaves a layer that is less ordered, and often thicker. Its lattice is r²SCAN+rVV10's, from our DFT code. Its free atoms were relaxed in r²SCAN in VASP, to a largest force of 0.03 eV/Å.", "threshold_in_r²SCAN": {"eV": 10.7, "between_eV": [10.53, 10.92], "found": "as the middle of those two kicks, to within 1.8%", "the_Mo_leaves_just_above_it_as": "Mo"}, "the_kicked_atoms": {"about": "In r²SCAN, before the kick. Bonds are judged by distance, up to 1.25 times the covalent radii's sum, but none is counted between a compound's cations, and only one for an H on a non-metal. Bader's charges scatter by about 0.1 e between like atoms.", "kicked_mass_Da": 110.0, "depth_of_the_Mo_under_the_highest_atom_Å": 0.94, "bonds_to_the_rest_Å": {"Mo–Mo": [2.6, 2.75, 2.8, 2.81, 2.82, 2.95, 3.09, 3.12, 3.22, 3.43], "Mo–N": [2.09], "N–Mo": [1.96, 1.97]}, "bonds_within_the_group_Å": {"Mo–N": [2.0]}, "Bader_charges_e": {"the_kicked_Mo": 0.61, "the_whole_group": -0.5, "mean_of_the_atoms_that_hold_it": {"Mo": 0.23, "N": -1.2}}}, "frozen_removal_energy": {"about": "The energy to take the kicked atoms far away with every atom frozen, theirs and the slab's, as single points on the r²SCAN structure. The slab and the free atoms are each neutral, and each the lowest that a few starting spins led to. The other methods start from r²SCAN's electronic states, and only rVV10 has long-range dispersion. Nothing relaxes, so it's more than a desorption energy.", "eV": {"r²SCAN": 11.34, "r²SCAN+rVV10": 11.83, "PBEsol": 12.66, "RPBE": 10.13}, "the_methods": "agree that it costs energy", "spread_eV": 2.52, "spread_%_of_r²SCAN's": 22.2, "moments_in_r²SCAN_μB": {"free MoN": 3, "the slab that is left": 0.0}}, "trials_in_r²SCAN": [{"kick_eV": 10.53, "outcome": "the Mo turned back", "after_fs": 320, "steps_calculated": 123, "highest_rise_of_the_group's_centre_Å": 4.39, "gained_by_changes_of_spin_state_eV": 0.02, "drift_of_the_total_energy_%_of_the_kick": 0.0}, {"kick_eV": 10.92, "outcome": "Mo leaves", "kicked_atoms_that_the_Mo_left_behind": ["N"], "after_fs": 222, "steps_calculated": 88, "highest_rise_of_the_group's_centre_Å": 4.24, "kinetic_energy_along_the_normal_eV": 0.37, "binding_that_remains_eV": 0.13, "spare_eV": 0.23, "gained_by_changes_of_spin_state_eV": 0.02, "drift_of_the_total_energy_%_of_the_kick": 0.0}, {"kick_eV": 11.22, "outcome": "Mo leaves", "kicked_atoms_that_the_Mo_left_behind": ["N"], "after_fs": 218, "steps_calculated": 87, "highest_rise_of_the_group's_centre_Å": 5.1, "kinetic_energy_along_the_normal_eV": 0.68, "binding_that_remains_eV": 0.11, "spare_eV": 0.56, "gained_by_changes_of_spin_state_eV": 0.02, "drift_of_the_total_energy_%_of_the_kick": 0.1}, {"kick_eV": 13.05, "outcome": "Mo leaves", "kicked_atoms_that_the_Mo_left_behind": ["N"], "after_fs": 160, "steps_calculated": 70, "highest_rise_of_the_group's_centre_Å": 5.18, "kinetic_energy_along_the_normal_eV": 2.53, "binding_that_remains_eV": 0.12, "spare_eV": 2.37, "drift_of_the_total_energy_%_of_the_kick": 0.3}, {"kick_eV": 16.18, "outcome": "Mo leaves", "kicked_atoms_that_the_Mo_left_behind": ["N"], "after_fs": 115, "steps_calculated": 59, "highest_rise_of_the_group's_centre_Å": 4.89, "kinetic_energy_along_the_normal_eV": 6.04, "binding_that_remains_eV": 0.11, "spare_eV": 5.91, "gained_by_changes_of_spin_state_eV": 0.03, "drift_of_the_total_energy_%_of_the_kick": 0.1}], "the_slowest_flight_that_left": {"about": "In r²SCAN, after the kick of 10.92 eV. The rise, the kinetic energy and the pull are along the normal, for the centre of mass of the kicked atoms with any ligands that hung on them, less any that have broken away. Their moment is that within the PAW spheres, which hold only part of it.", "columns": ["fs", "rise_Å", "kinetic_energy_eV", "the_cell's_potential_energy_eV", "pull_back_eV_per_Å", "moment_μB"], "rows": [[13.41, 0.57, 8.95, 1.65, 5.35, 0.0], [26.62, 1.05, 6.55, 2.94, 4.26, 1.48], [43.37, 1.57, 4.48, 3.53, 3.28, 2.85], [59.32, 2.01, 4.62, 5.29, -2.47, 3.84], [78.97, 2.56, 3.54, 6.26, 5.2, 3.75], [104.23, 3.04, 1.09, 7.57, 4.34, 3.91], [143.53, 3.52, 1.12, 8.71, 0.65, 4.41], [191.17, 4.02, 0.45, 8.85, -0.03, 4.5]], "hardest_pull_eV_per_Å": 5.42, "at_a_rise_of_Å": 0.65, "as_Mo_comes_clear": {"angle_from_the_normal_deg": 38, "kinetic_energy_of_its_sideways_motion_eV": 0.22, "kinetic_energy_of_the_slab_eV": 2.1, "largest_move_of_an_atom_of_the_slab_Å": 0.95}}, "tests_of_the_method": {"The frozen removal energy in r²SCAN on a shifted 4×4 mesh": {"eV": 11.37, "difference_eV": 0.03, "difference_%": 0.2}}, "structure": {"about": "In Å, with atoms counted from 0.", "cell": [[10.428, 0.0, 0.0], [-3.792, 8.044, 0.0], [0.0, 0.0, 24.0]], "symbols": ["Mo", "Mo", "Mo", "Mo", "Mo", "Mo", "Mo", "Mo", "Mo", "Mo", "Mo", "Mo", "Mo", "Mo", "Mo", "Mo", "Mo", "Mo", "Mo", "Mo", "Mo", "Mo", "Mo", "Mo", "Mo", "Mo", "Mo", "Mo", "Mo", "Mo", "Mo", "Mo", "Mo", "Mo", "Mo", "Mo", "Mo", "Mo", "Mo", "Mo", "Mo", "Mo", "Mo", "Mo", "Mo", "Mo", "Mo", "Mo", "Mo", "Mo", "Mo", "Mo", "Mo", "Mo", "Mo", "Mo", "Mo", "Mo", "Mo", "Mo", "N", "N", "N", "N"], "positions": [[-0.474, 4.692, 2.0], [0.0, 7.373, 2.0], [1.422, 0.67, 2.0], [1.896, 3.352, 2.0], [2.37, 6.033, 2.0], [4.266, 2.011, 2.0], [4.74, 4.692, 2.0], [5.214, 7.373, 2.0], [6.636, 0.67, 2.0], [7.11, 3.352, 2.0], [-2.844, 6.033, 2.0], [-0.948, 2.011, 2.0], [0.948, 5.362, 4.223], [5.214, 0.0, 4.223], [2.844, 1.341, 4.223], [3.318, 4.022, 4.223], [3.792, 6.703, 4.223], [5.688, 2.681, 4.223], [6.162, 5.362, 4.223], [0.0, 0.0, 4.223], [8.058, 1.341, 4.223], [-1.896, 4.022, 4.223], [-1.422, 6.703, 4.223], [0.474, 2.681, 4.223], [2.376, 6.038, 6.447], [6.633, 0.682, 6.45], [4.262, 2.016, 6.448], [4.748, 4.684, 6.448], [5.216, 7.376, 6.464], [7.11, 3.35, 6.463], [-2.852, 6.035, 6.448], [1.422, 0.671, 6.448], [-0.946, 1.995, 6.451], [-0.48, 4.693, 6.445], [-0.004, 7.379, 6.417], [1.897, 3.347, 6.424], [3.798, 6.679, 8.637], [8.078, 1.347, 8.766], [5.669, 2.66, 8.692], [6.152, 5.358, 8.762], [0.023, 0.004, 8.688], [-1.887, 3.997, 8.636], [-1.419, 6.705, 8.688], [2.85, 1.323, 8.601], [0.486, 2.692, 8.695], [0.942, 5.376, 8.588], [5.218, 0.005, 8.678], [3.31, 4.017, 8.707], [5.43, 7.514, 10.99], [-1.012, 2.276, 11.043], [6.862, 3.28, 10.996], [-2.775, 5.826, 10.815], [1.471, 0.69, 10.82], [-0.375, 4.788, 10.783], [-0.018, 7.403, 10.802], [4.229, 1.983, 10.815], [1.892, 3.363, 10.745], [2.214, 6.023, 10.79], [6.759, 0.475, 10.824], [4.566, 4.91, 11.049], [-3.91, 8.797, 11.986], [5.178, 3.258, 11.986], [3.814, 6.687, 11.825], [8.527, 3.994, 11.831]], "held_atoms": [0, 1, 2, 3, 4, 5, 6, 7, 8, 9, 10, 11, 12, 13, 14, 15, 16, 17, 18, 19, 20, 21, 22, 23], "kicked_atoms": [49, 60], "direction_of_the_kick": [0, 0, 1], "moves_of_over_0.2_Å_by_the_end_of_the_trial_at_10.92_eV": {"Mo 48": [0.01, 0.51, 0.09], "Mo 49": [0.59, -0.68, 4.82], "Mo 50": [0.21, -0.02, 0.12], "Mo 51": [-0.1, 0.35, 0.12], "Mo 52": [0.16, 0.22, 0.22], "Mo 53": [-0.22, -0.2, 0.24], "Mo 54": [-0.03, -0.18, 0.18], "Mo 55": [0.08, 0.04, 0.21], "Mo 57": [-0.11, -0.14, 0.14], "Mo 58": [-0.31, 0.07, -0.07], "Mo 59": [0.31, 0.23, -0.07], "N 60": [0.47, -0.77, 0.3], "N 61": [0.07, 0.23, -0.03], "N 62": [0.05, 0.21, -0.64], "N 63": [-0.13, 0.03, 0.34]}}, "run_times": ["r²SCAN relaxation in VASP (64 atoms): 733 s on 32 vCPUs (AMD EPYC).", "single point in VASP (r²SCAN), 8 runs (62 to 64 atoms): 218 to 1,479 s each on 32 vCPUs (AMD EPYC, Intel Xeon).", "single points of a free atom or molecule in VASP, in several spin states (r²SCAN), 2 runs (1 to 2 atoms): 213 to 260 s each on 16 vCPUs (AMD EPYC).", "a leg of a r²SCAN trajectory in VASP, 15 runs (64 atoms): 2,919 to 9,160 s each on 32 vCPUs (AMD EPYC, Intel Xeon).", "single points in VASP (r²SCAN, r²SCAN+rVV10, PBEsol, RPBE), 2 runs (62 to 64 atoms): 387 to 480 s each on 32 vCPUs (AMD EPYC, Intel Xeon).", "single points of a free atom or molecule in VASP, in several spin states (r²SCAN, r²SCAN+rVV10, PBEsol, RPBE) (2 atoms): 374 s on 16 vCPUs (AMD EPYC).", "r²SCAN single point in VASP, with Bader's charges by critic2 (64 atoms): 312 s on 32 vCPUs (AMD EPYC)."]}